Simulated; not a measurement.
{"formula": "InGaO3", "space_group": "P6_3/mmc", "property": "thermal expansion", "method": {"name": "the quasi-harmonic approximation to first order (Grüneisen's relation), by finite displacements in r²SCAN", "program": "The DFT code for the forces and stresses, with our own scripts for the phonons and their sums", "known_error": "In our test of r²SCAN on 31 insulators without moments, mostly simple and all bonded in three dimensions, the mean coefficient near 300 K was typically 9% from the measured one, and nine in ten were within 20%, while the seven whose axes were compared, all uniaxial, were typically 1 × 10⁻⁶/K off along an axis and 4 at worst, which a crystal that expands more may exceed."}, "notes": ["The phonons are frozen waves at 2 special wavevectors, in supercells of up to 40 atoms, with the crystal pulled and pushed by up to 0.8%.", "The modes and the stiffness are kept as at 0 K, so above 300 K a real crystal's coefficient usually rises further than these do.", "The full quasi-harmonic approximation, which lets the crystal soften as it swells and here, as a simplification, takes each frequency as a straight line in the strain, tends to overshoot in insulators.", "The listed modes are at the volume of 0 K, and their Grüneisen parameters are for pressure from all sides. A single mode's is less sure than a group's, above all at a low frequency.", "Left out are defects, melting and other changes of phase, and any anharmonicity beyond the modes' shift with strain.", "A mean coefficient is over the directions, and at one temperature unless a range is named. The bulk moduli are Reuss's bound. Those at 0 and 300 K are the static lattice's at those temperatures' volumes, so they have only the softening that comes from swelling. The modes are grouped by frequency, and their Grüneisen parameters are weighted by heat capacity. Those, the thermal pressures and any compliances are at the volume of 0 K with zero-point motion, and the mean coefficient is the thermal pressure over three times the modulus there.", "Wavevectors q are in the reciprocal axes of the conventional cell.", "The remaining notes are on the crystal's structure and ground state.", "The gap of an oxide of Zn, Cd, In or tetravalent Sn in r²SCAN is often half the real one."], "caution": "Some of these results are doubtful; see the notes after them.", "values": {"mean_linear_expansion_at_300_K_1e-6_per_K": 5.6, "expansion_by_axis_at_300_K_1e-6_per_K": {"a": 7.7, "b": 7.7, "c": 1.5}, "thermal_pressure_by_axis_at_300_K_MPa_per_K": {"a": 3.6, "b": 3.6, "c": 2.5}, "compliances_at_0_K_per_TPa": {"S11 + S12": 3.15, "S13": -1.49, "S33": 4.87}, "mean_linear_expansion_by_temperature_1e-6_per_K": {"100 K": null, "200 K": 4.0, "300 K": 5.6, "400 K": 6.4, "500 K": 6.9, "700 K": 7.3, "1000 K": 7.6, "1300 K": 7.7}, "mean_linear_expansion_from_300_to_1000_K_1e-6_per_K": 7.1, "fully_quasi_harmonic_expansion_at_300_K_1e-6_per_K": 5.8, "mean_gruneisen_parameter_at_300_K": 1.18, "mean_frequency_by_third_of_the_modes_cm-1": {"lowest": 158, "middle": 346, "highest": 558}, "gruneisen_parameter_by_third_of_the_modes": {"lowest": 0.6, "middle": 1.5, "highest": 1.6}, "part_of_mean_expansion_by_third_of_the_modes_1e-6_per_K": {"lowest": 1.2, "middle": 2.5, "highest": 1.9}, "thermal_pressure_at_300_K_MPa_per_K": 3.2, "zero_point_swelling_percent_of_volume": 0.7, "volume_at_300_K_Å3_per_atom": 11.61, "density_at_300_K_g_per_cm3": 6.65, "static_bulk_modulus_GPa": 198, "bulk_modulus_at_0_K_GPa": 192, "bulk_modulus_at_300_K_GPa": 191, "heat_capacity_at_constant_pressure_at_300_K_J_per_K_mol_atoms": 19.4, "specific_heat_at_300_K_J_per_g_K": 0.416, "calculated_wavevectors": [{"at": "q = (1/4, 0, 0)", "percent_of_zone": 50.0, "modes_as_cm-1_and_gruneisen_parameter": [[81, 0.2], [85, -0.1], [118, 0.7], [119, 1.3], [129, 0.6], [135, 0.4], [158, 0.7], [176, 1.37], [198, 0.82], [231, 1.41], [234, 1.53], [237, 1.08], [279, 1.39], [311, 1.13], [349, 1.62], [358, 1.6], [380, 2.06], [402, 1.69], [414, 1.78], [415, 1.6], [458, 1.94], [488, 1.58], [504, 1.26], [543, 1.64], [546, 1.91], [548, 1.89], [578, 1.36], [621, 1.66], [665, 1.43], [668, 1.45]]}, {"at": "q = (1/4, 1/4, 0)", "percent_of_zone": 50.0, "modes_as_cm-1_and_gruneisen_parameter": [[70, -3.3], [102, 0.5], [162, 1.1], [163, 1.0], [165, 0.7], [197, 0.46], [203, 1.06], [216, 1.2], [229, 1.34], [269, 1.5], [273, 0.63], [276, 1.13], [286, 1.58], [293, 1.23], [352, 2.1], [361, 2.44], [405, 1.45], [408, 1.5], [412, 1.64], [444, 1.53], [467, 1.64], [467, 1.83], [513, 1.28], [514, 1.37], [544, 1.8], [577, 1.71], [577, 1.78], [587, 1.59], [650, 1.49], [651, 1.52]]}]}, "measured": ["Measured: volume 11.42 Å³/atom (diffraction)."], "structure": {"cell": {"a": 3.321, "c": 12.045}, "sites": [["In", "2a", 0, 0, 0], ["Ga", "2c", "1/3", "2/3", 0.25], ["O", "2b", 0, 0, 0.25], ["O", "4f", "1/3", "2/3", 0.0875]], "relaxed_in": "r²SCAN", "starting_structure": "a measured one from the Crystallography Open Database"}, "ground_state": {"method": "r²SCAN", "program": "dft", "energy_above_hull_meV_per_atom": 0, "magnetic_order": "none"}, "notes_on_the_results": {"notes": ["As a check, a set that samples the zone more coarsely (one special wavevector, in a supercell of 20 atoms) gives a mean coefficient of 5.4 × 10⁻⁶/K and a mean Grüneisen parameter of 1.13, both at 300 K. Along an axis the two sets' coefficients differ by up to 0.4 × 10⁻⁶/K. Both sets were chosen by the learned potentials PET-OMAD and PET-MAD, which give 5.8 and 5.6 × 10⁻⁶/K for the mean coefficient at 300 K, on structures that the potentials relaxed and DFT didn't.", "At 100 K these wavevectors give a mean coefficient of 1.3 × 10⁻⁶/K, which may be far off and isn't counted as a result, since they stand poorly for the lowest modes.", "In the coarser set of wavevectors, the Grüneisen parameters of the groups of modes differ by up to 0.14, and their mean frequencies by up to 5%.", "Modes with a negative Grüneisen parameter cancel 6% of what the rest adds to the mean coefficient. In the coarser set that share is 4%.", "In DFT the crystal has no imaginary mode at the wavevectors that were calculated for these numbers, near the volume that zero-point motion gives it. It is stable throughout the zone in the learned potentials PET-OMAD, PET-MAD and PET-OMat, on structures that the potentials relaxed and DFT didn't.", "A separate calculation of its harmonic spectrum, by frozen waves, found no imaginary mode at its own wavevectors."]}, "run_times": {"this_property": ["The learned potential PET-OMAD, relaxation, and quasi-harmonic phonons in supercells (10-atom unit cell): 46 s on 4 vCPUs (Intel Xeon).", "The learned potential PET-MAD, relaxation, and quasi-harmonic phonons in supercells (10-atom unit cell): 64 s on 4 vCPUs (Intel Xeon).", "The learned potential PET-OMat, relaxation, and quasi-harmonic phonons in supercells (10-atom unit cell): 1.8 min on 4 vCPUs (AMD EPYC).", "r²SCAN single point, 52 runs: from 4 s (10 atoms, 300 k-points) to 11 min (40 atoms, 48 k-points) on 4 vCPUs, summing to 2.7 h.", "r²SCAN single point, 20 runs (20 atoms, 140 k-points): 11 to 18 s each on 16 vCPUs (AMD EPYC), summing to 4.8 min.", "Together these used 12 vCPU-hours."]}}